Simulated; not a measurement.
{"formula": "RbAu3Se2", "space_group": "P-3m1", "property": "orbital make-up of the electronic states", "method": {"name": "r²SCAN+rVV10, with Löwdin's projections of the states", "program": "our DFT code", "known_error": "In our tests on 61 crystals, our DFT code and VASP agreed within 0.05 eV on a centre and 1 point on a share nine times in ten, but another choice of orbitals often changes a share by 10 to 60% of itself, and typically moves a centre by 0.1 eV, or by 0.3 for an early metal's d and 0.7 for a metal's p."}, "notes": ["Our DFT code projects the states on free atoms' orbitals, made orthogonal by Löwdin's method, and our own script averages over energy, so counts and shares are approximate.", "A shell's centre is the mean energy of the middle 80% of its filled states, over all its element's atoms, and its marks are the means around their 10% and 90% points. Its count includes its share of the bonds, so a formally empty shell has one too.", "Energies are from the valence-band top, and states are counted down to −12 eV, or −17 for Rb 4p and Se 4p. A shell may have gaps between its marks, so its centre is a mean and needn't be a level. Weight in a distant band can pull a mark far out, and the centre too.", "The shares of the highest filled and the lowest empty state are means over any states that are degenerate with them. Those within 0.3 eV can differ, since a flatter band nearby can outweigh that state.", "These states are calculated without spin–orbit coupling, which would split Au 5d, Rb 4p and Se 4p.", "The remaining notes are on the crystal's structure and ground state.", "The gap in r²SCAN+rVV10 is typically 20 to 30% too narrow, by our tests.", "With spin–orbit coupling a gap in r²SCAN+rVV10 is usually too narrow, so it needn't be nearer the real one than the gap without."], "caution": "Some of these results are doubtful; see the notes after them.", "values": {"filled_shells": {"Rb 4p": {"electrons_per_atom": 6.0, "centre_eV": -11.4, "lower_mark_eV": -11.5, "upper_mark_eV": -11.3}, "Au 5d": {"electrons_per_atom": 9.6, "centre_eV": -3.64, "lower_mark_eV": -5.4, "upper_mark_eV": -2.1}, "Se 4p": {"electrons_per_atom": 4.6, "centre_eV": -3.38, "lower_mark_eV": -6.1, "upper_mark_eV": -1.1}}, "shares_within_0.3_eV_of_the_valence_band_top_percent": {"Au 5d": 44, "Se 4p": 36, "the rest": 20}, "shares_within_0.3_eV_of_the_conduction_band_bottom_percent": {"Se 4p": 10, "Au 5d": 4, "the rest": 86}, "shares_of_the_highest_filled_state_percent": {"Au 5d": 45, "Se 4p": 36, "the rest": 19}, "shares_of_the_lowest_empty_state_percent": {"Se 4p": 7, "Au 5d": 5, "the rest": 88}}, "structure": {"cell": {"a": 6.076, "c": 5.223}, "sites": [["Rb", "1a", 0, 0, 0], ["Au", "3f", 0.5, 0, 0.5], ["Se", "2d", "1/3", "2/3", 0.1691]], "relaxed_in": "r²SCAN+rVV10", "starting_structure": "a measured one from the Crystallography Open Database"}, "ground_state": {"method": "r²SCAN+rVV10", "program": "our DFT code", "energy_above_hull_meV_per_atom": 24, "magnetic_order": "none"}, "notes_on_the_results": {"notes": ["The highest energy at which Rb 4p holds most of the states is −11.31 eV, and the next band begins 4.60 eV above that.", "The rest of the states lies in shells that aren't named, such as most elements' outer s, or in no orbital, as between the atoms. At the conduction-band bottom it is so large that the named shells are a poor description. Most metals' empty p shells aren't projected on, so their neighbours' counts and shares take in part of that weight."]}, "run_times": {"this_property": ["Our DFT code, r²SCAN+rVV10 single point with density of states (6 atoms, 5×5×5 k-mesh, 11×11×11 k-mesh for the density of states): 11 s on 16 vCPUs (AMD EPYC)."]}}